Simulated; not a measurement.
{"formula": "K2Ni3S4", "space_group": "Fddd", "property": "band gap", "method": {"name": "HSE06, without phonons or spin–orbit coupling, but for the values that name the coupling", "program": "dft", "known_error": "In our tests on eight compounds of Cr, Fe, Co or Ni without moments, HSE06's gap was always wider than the measured one, by 0.5 to 2.3 eV, about as much as it lay above plain r²SCAN's."}, "notes": ["HSE06's band edges were sought on its k-mesh, at points where the ground state's bands lie at or near their edges, and where its own levels pointed to a narrower gap. So a place that symmetry doesn't fix is usually taken from those bands, and is only rough.", "Coordinates of k are in the reciprocal axes of the conventional cell."], "values": {"band_gap_eV": 2.2, "gap_type": "indirect", "valence_top_at": "near k = (0.66, 0, 0)", "conduction_bottom_at": "near k = (0.2, 0.6, 0)", "least_direct_gap_eV": 2.45, "least_direct_gap_at": "near k = (0.25, 0.75, 0)", "band_gap_with_spin_orbit_eV": 2.2}, "structure": {"origin_choice": 2, "cell": {"a": 5.717, "b": 10.016, "c": 26.219}, "sites": [["K", "16g", 0.125, 0.125, 0.5458], ["Ni", "8a", 0.125, 0.125, 0.125], ["Ni", "16g", 0.125, 0.125, 0.3744], ["S", "32h", 0.121, 0.2912, 0.0699]], "relaxed_in": "r²SCAN", "starting_structure": "a measured one from the Crystallography Open Database"}, "ground_state": {"method": "r²SCAN", "program": "dft", "energy_above_hull_meV_per_atom": 0, "band_gap_eV": 0.97, "magnetic_order": "none"}, "notes_on_the_results": {"notes": ["Spin–orbit coupling doesn't change the gap in r²SCAN on this structure, and so is taken not to change HSE06's."]}, "run_times": {"this_property": ["HSE06 single point with band energies (18 atoms, 50 k-points, bands at 8 k-points): 44 s on 32 vCPUs (AMD EPYC).", "r²SCAN+SOC single point with band energies (18 atoms, 36 k-points, with a search for the band edges over many further k-points): 21 s on 16 vCPUs (AMD EPYC).", "Together these used 29 vCPU-minutes.", "Of these, the runs added for a study of the band edges with spin–orbit coupling (methods run: r²SCAN+SOC) used 5.6 vCPU-minutes.", "A calculation may also rest on runs that weren't added for it."]}}